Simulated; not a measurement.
{"formula": "Rb3CuS2", "space_group": "R-3c", "property": "orbital make-up of the electronic states", "method": {"name": "r²SCAN+rVV10, with Löwdin's projections of the states", "program": "our DFT code", "known_error": "In our tests on 61 crystals, our DFT code and VASP agreed within 0.05 eV on a centre and 1 point on a share nine times in ten, but another choice of orbitals often changes a share by 10 to 60% of itself, and typically moves a centre by 0.1 eV, or by 0.3 for an early metal's d and 0.7 for a metal's p."}, "notes": ["Our DFT code projects the states on free atoms' orbitals, made orthogonal by Löwdin's method, and our own script averages over energy, so counts and shares are approximate.", "A shell's centre is the mean energy of the middle 80% of its filled states, over all its element's atoms, and its marks are the means around their 10% and 90% points. Its count includes its share of the bonds, so a formally empty shell has one too.", "Energies are from the valence-band top, and states are counted down to −12 eV, or −17 for Rb 4p and S 3p. A shell may have gaps between its marks, so its centre is a mean and needn't be a level. Weight in a distant band can pull a mark far out, and the centre too.", "The shares of the highest filled and the lowest empty state are means over any states that are degenerate with them. Those within 0.3 eV can differ, since a flatter band nearby can outweigh that state.", "These states are calculated without spin–orbit coupling, which would split Rb 4p.", "The remaining notes are on the crystal's structure and ground state.", "r²SCAN+rVV10 puts Cu's and Ag's filled d levels too high, so such a compound's gap is typically 0.6 to 1.1 eV too narrow, and can close."], "caution": "Some of these results are doubtful; see the notes after them.", "values": {"filled_shells": {"Rb 4p": {"electrons_per_atom": 6.0, "centre_eV": -10.99, "lower_mark_eV": -11.4, "upper_mark_eV": -10.6}, "Cu 3d": {"electrons_per_atom": 9.7, "centre_eV": -1.41, "lower_mark_eV": -2.6, "upper_mark_eV": -0.2}, "S 3p": {"electrons_per_atom": 5.3, "centre_eV": -1.51, "lower_mark_eV": -3.1, "upper_mark_eV": -0.1}}, "shares_within_0.3_eV_of_the_valence_band_top_percent": {"S 3p": 55, "Cu 3d": 39, "the rest": 6}, "shares_within_0.3_eV_of_the_conduction_band_bottom_percent": {"Cu 3d": 9, "S 3p": 7, "the rest": 84}, "shares_of_the_highest_filled_state_percent": {"S 3p": 59, "Cu 3d": 36, "the rest": 5}, "shares_of_the_lowest_empty_state_percent": {"Cu 3d": 10, "S 3p": 4, "the rest": 86}}, "structure": {"cell": {"a": 8.961, "c": 17.361}, "sites": [["Rb", "18e", 0.2798, 0, 0.25], ["Cu", "6b", 0, 0, 0], ["S", "12c", 0, 0, 0.1221]], "relaxed_in": "r²SCAN+rVV10", "starting_structure": "a calculated one, made by putting other elements into a structure from the Materials Project or the Crystallography Open Database and relaxing it with the learned potential PET-OMat"}, "ground_state": {"method": "r²SCAN+rVV10", "program": "our DFT code", "energy_above_hull_meV_per_atom": 0, "magnetic_order": "none"}, "notes_on_the_results": {"notes": ["The highest energy at which Rb 4p holds most of the states is −10.35 eV, and the next band begins 6.70 eV above that.", "The rest of the states lies in shells that aren't named, such as most elements' outer s, or in no orbital, as between the atoms. At the conduction-band bottom it is so large that the named shells are a poor description. Most metals' empty p shells aren't projected on, so their neighbours' counts and shares take in part of that weight.", "The remaining notes are on the crystal's structure and ground state.", "Learned potentials relaxed some other structures of this formula and put them higher, and DFT didn't calculate them, so one may still be lower."]}, "run_times": {"this_property": ["Our DFT code, r²SCAN+rVV10 single point with density of states (12 atoms, 4×4×4 k-mesh, 8×8×8 k-mesh for the density of states): 21 s on 16 vCPUs (Intel Xeon)."]}}